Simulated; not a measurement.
{"formula": "ZrW2O8", "space_group": "Pmn2_1", "property": "second-order optical susceptibility", "method": {"name": "r²SCAN perturbation theory to third order, for the electrons at low frequency with the ions held", "program": "The DFT code, with our own scripts for the figures over directions", "known_error": "In our tests on 17 crystals with gaps over 1.5 eV in r²SCAN, a main entry was typically 15% from the one measured with infrared light and at worst 3 times it, in NaNO₂, and small entries were far rougher."}, "notes": ["The response has local fields but no excitons, and keeps r²SCAN's own gap, which is about 4.0 eV on its k-mesh, though a mesh can miss the band edges.", "d is half of χ⁽²⁾, in Voigt's notation with x, y and z along a, b and c. Symmetry, and Kleinman's at low frequency, gives the entries that aren't listed, and all change sign in the inverted crystal.", "A powder's d is Kurtz and Perry's root mean square over orientations, which ignores phase matching. The largest d is a size, without its sign.", "The values leave out spin–orbit coupling.", "The remaining notes are on the crystal's structure and ground state.", "In a wide-gap oxide of Ti, V, Nb, Ta, Mo or W, the gap in r²SCAN is typically 0 to 15% below the measured edge of absorption, by our tests."], "values": {"powder_d_pm_per_V": 1.21, "largest_d_with_pump_and_harmonic_polarised_alike_pm_per_V": 2.55, "light_polarised_for_that_d": "along c", "d_pm_per_V": {"d33": -2.55, "d31": -0.35, "d32": -0.24}, "refractive_indices_for_light_polarised": {"along a": 1.838, "along b": 1.798, "along c": 1.821}, "miller_ratio_pm_per_V": 0.098}, "structure": {"cell": {"a": 5.931, "b": 7.301, "c": 9.2}, "sites": [["Zr", "2a", 0, 0.2382, 0], ["W", "2a", 0, 0.0837, 0.4043], ["W", "2a", 0, 0.5363, 0.67], ["O", "2a", 0, 0.1288, 0.2139], ["O", "2a", 0, 0.2867, 0.5027], ["O", "2a", 0, 0.3404, 0.7933], ["O", "2a", 0, 0.7151, 0.7906], ["O", "4b", 0.2433, 0.4191, 0.0697], ["O", "4b", 0.2427, 0.9506, 0.4508]], "relaxed_in": "r²SCAN", "starting_structure": "a guess, made by putting other elements into another crystal's structure, and relaxing or resizing it with learned potentials"}, "ground_state": {"method": "r²SCAN", "program": "dft", "energy_above_hull_meV_per_atom": 46, "magnetic_order": "none"}, "notes_on_the_results": {"notes": ["Miller's ratio is the powder's d over the cube of the mean linear susceptibility. The run bounds its own numerical error at 0.01 pm/V in an entry of d."]}, "run_times": {"this_property": ["r²SCAN DFPT Raman tensors and χ⁽²⁾ with their ground state (22 atoms, 18 k-points, further k-points of its own for the field's response): 1.8 min on 16 vCPUs (AMD EPYC)."]}}